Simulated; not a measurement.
{"formula": "CsRbSnCl4", "space_group": "I4mm", "property": "effective masses", "method": {"name": "r²SCAN+rVV10 without spin–orbit coupling or phonons, as the bare bands' conductivity masses, averaged over each edge's carriers at 300 K", "program": "The DFT code and BoltzTraP2 26.3.1", "known_error": "In our tests against HSE06 with spin–orbit coupling, r²SCAN's mean masses were 8% off for the electrons of 12 semiconductors and 13% off for the holes of nine, which were mostly too light."}, "notes": ["A carrier's mass is the harmonic mean over directions.", "The distance to the next band is the least at one k-point, among the states within 0.1 eV of the edge.", "Spin–orbit coupling on its heavy atoms can change the masses markedly.", "Values are capped at 50 mₑ. A heavier mass is only rough, and the interpolation's noise can make it far too light.", "Coordinates of k are in the reciprocal axes of the conventional cell.", "The remaining notes are on the crystal's structure and ground state.", "The gap of a halide in r²SCAN+rVV10 is typically 25 to 35% too narrow, by our tests.", "With spin–orbit coupling a gap in r²SCAN+rVV10 is usually too narrow, so it needn't be nearer the real one than the gap without."], "structure": {"cell": {"a": 5.468, "c": 16.849}, "sites": [["Cs", "2a", 0, 0, 0], ["Rb", "2a", 0, 0, 0.2783], ["Sn", "2a", 0, 0, 0.641], ["Cl", "2a", 0, 0, 0.4679], ["Cl", "2a", 0, 0, 0.8014], ["Cl", "4b", 0, 0.5, 0.1481]], "relaxed_in": "r²SCAN+rVV10", "starting_structure": "a calculated one from the Alexandria database"}, "values": {"electron_mass_mₑ": 0.37, "electron_masses_by_direction_mₑ": {"in the ab plane": 0.25, "along c": 5.7}, "electron_density_of_states_mass_mₑ": 0.94, "effective_density_of_conduction_states_at_300_K_per_cm3": 2.3e+19, "conduction_bottom_at": "zone-boundary point k = (0.5, 0.5, 0)", "distance_to_the_next_conduction_band_eV": 0.0, "hole_mass_mₑ": 0.24, "hole_masses_by_direction_mₑ": {"in the ab plane": 0.16, "along c": "over 50"}, "hole_density_of_states_mass_mₑ": 0.84, "effective_density_of_valence_states_at_300_K_per_cm3": 1.9e+19, "valence_top_at": "zone-boundary point k = (0.5, 0.5, 0)", "distance_to_the_next_valence_band_eV": 2.72}, "ground_state": {"method": "r²SCAN+rVV10", "program": "dft", "energy_above_hull_meV_per_atom": 55, "magnetic_order": "none"}, "notes_on_the_results": {"notes": ["Holes, whose edge lies at the zone-boundary point k = (0.5, 0.5, 0): 0.16 mₑ in the ab plane and 13000 along c, with a harmonic mean of 0.24. Their density-of-states mass, with all bands and valleys, is 0.84 mₑ. At the edge's own wavevector, the next band lies 2.82 eV lower. Among the states within 0.1 eV of the edge, that vertical distance falls to about 2.72 eV."]}, "run_times": {"this_property": ["r²SCAN+rVV10 single point with band energies, 2 runs (7 atoms, 36 k-points): 10 s (bands at 1 k-point) and 14 s (bands at 30 k-points) on 4 vCPUs (Intel Xeon).", "r²SCAN+rVV10 single point with band energies, 5 runs (7 atoms, 36 k-points): from 11 s (bands at 177 k-points) to 17 s (bands at 252 k-points) on 16 vCPUs (Intel Xeon), summing to 66 s.", "BoltzTraP2, band interpolation and Boltzmann transport (7 atoms, 3 bands, 536 irreducible k-points): 16 s on 4 vCPUs (AMD EPYC).", "Together these used 20 vCPU-minutes."]}}